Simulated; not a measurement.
{"formula": "HfPt5", "space_group": "Cmmm", "property": "orbital make-up of the electronic states", "method": {"name": "r²SCAN, with Löwdin's projections of the states", "program": "our DFT code", "known_error": "In our tests on 61 crystals, our DFT code and VASP agreed within 0.05 eV on a centre and 1 point on a share nine times in ten, but another choice of orbitals often changes a share by 10 to 60% of itself, and typically moves a centre by 0.1 eV, or by 0.3 for an early metal's d and 0.7 for a metal's p."}, "notes": ["Our DFT code projects the states on free atoms' orbitals, made orthogonal by Löwdin's method, and our own script averages over energy, so counts and shares are approximate.", "A shell's centre is the mean energy of the middle 80% of its filled states, over all its element's atoms, and its marks are the means around their 10% and 90% points. Its count includes its share of the bonds, so a formally empty shell has one too.", "Energies are from the Fermi level, and states are counted down to −12 eV, or −17 for Hf 5d. A shell may have gaps between its marks, so its centre is a mean and needn't be a level. Weight in a distant band can pull a mark far out, and the centre too.", "Densities of states are of both spins, and are converged to about 5%, except beside narrow peaks and in dips. Those at the Fermi level are averaged over about 0.1 eV, so beside a steep edge they take in its tail.", "The rest of the states lies in shells that aren't named, such as most elements' outer s, or in no orbital, as between the atoms. Most metals' empty p shells aren't projected on, so their neighbours' counts and shares take in part of that weight.", "These states are calculated without spin–orbit coupling, which would split Hf 5d and Pt 5d."], "values": {"filled_shells": {"Hf 5d": {"electrons_per_atom": 2.9, "centre_eV": -3.96, "lower_mark_eV": -6.5, "upper_mark_eV": -1.3}, "Pt 5d": {"electrons_per_atom": 9.0, "centre_eV": -3.51, "lower_mark_eV": -6.0, "upper_mark_eV": -1.0}}, "states_at_the_fermi_level_per_eV_per_atom": 0.64, "mean_states_per_eV_per_atom_in_ranges_from_the_fermi_level": {"−1.5 to 0 eV": 0.87, "−0.3 to 0 eV": 0.86, "0 to 0.3 eV": 0.59, "0 to 1.5 eV": 0.35}, "shares_at_the_fermi_level_percent": {"Pt 5d": 82, "Hf 5d": 6, "the rest": 12}, "states_at_the_fermi_level_per_eV_per_atom_of_its_element": {"Hf 5d": 0.23, "Pt 5d": 0.63}}, "structure": {"cell": {"a": 3.951, "b": 12.014, "c": 4.013}, "sites": [["Hf", "2a", 0, 0, 0], ["Pt", "2c", 0.5, 0, 0.5], ["Pt", "4i", 0, 0.3388, 0], ["Pt", "4j", 0, 0.1675, 0.5]], "relaxed_in": "r²SCAN", "starting_structure": "a calculated one from the Alexandria database"}, "ground_state": {"method": "r²SCAN", "program": "our DFT code", "energy_above_hull_meV_per_atom": 12, "magnetic_order": "none"}, "notes_on_the_results": {"notes": ["Within 1.5 eV of the Fermi level the density of states, per eV and atom and averaged over about 0.1 eV, is highest (1.29) at −1.45 eV. Within 1.5 eV of the Fermi level it is lowest (0.19) at +1.25 eV."]}, "run_times": {"this_property": ["Our DFT code, r²SCAN single point with density of states (6 atoms, 900 k-points, 5,184-point k-mesh for the density of states): 24 s on 16 vCPUs (AMD EPYC)."]}}